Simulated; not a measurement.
{"formula": "Ti3TaSe8", "space_group": "R-3m", "property": "one free layer's structure and bands, and the energy to peel it off the crystal", "method": {"name": "r²SCAN+rVV10", "program": "dft", "known_error": "In our tests its exfoliation energies lay within the wide scatter of measurements for three crystals and 35% under the one measurement for a fourth, and of gapless layers only graphene has been compared, whose work function it put 0.3 eV too low."}, "notes": ["The layer's values leave out spin–orbit coupling.", "The shortest contact between the crystal's layers is Se–Se.", "The layer was relaxed with about 14 Å of vacuum between its images, keeping its symmetry, and wasn't tested for distortions or unstable vibrations. Its cell is converged to about 0.3% by its stress, with any steps made between relaxations in fixed cells.", "The space group and the ground state are the bulk crystal's, as are the sizes of the errors in the later notes, though their warnings about the method hold for the layer too."], "caution": "Some of these results are doubtful; see the notes after them.", "values": {"exfoliation_energy_meV_per_Å2": 20.2, "exfoliation_energy_meV_per_atom": 73, "exfoliation_energy_from_a_better_stacking_meV_per_Å2": 22.7, "layer_band_gap_eV": 0.0, "layer_states_at_fermi_level_per_eV_per_atom": 0.47, "layer_work_function_eV": 5.25, "layer_magnetic_order": "none", "layer_thickness_between_outermost_nuclei_Å": 3.12, "layer_strain_when_freed_percent": 0.0, "layer_spacing_in_the_crystal_Å": 6.31, "shortest_contact_between_layers_Å": 3.78}, "structure": {"free_layer": {"layer_group_in_its_standard_setting": "p-3m1", "cell": {"a": 7.054, "b": 7.054, "gamma": 120.0}, "columns": ["element", "x", "y", "height_Å"], "atoms": [["Ti", 0.0, 0.5, 0.0], ["Ti", 0.5, 0.0, 0.0], ["Ti", 0.5, 0.5, 0.0], ["Ta", 0.0, 0.0, 0.0], ["Se", 0.3353, 0.1676, -1.56], ["Se", 0.8324, 0.1676, -1.56], ["Se", 0.8324, 0.6647, -1.56], ["Se", 0.3333, 0.6667, -1.532], ["Se", 0.6667, 0.3333, 1.532], ["Se", 0.1677, 0.3353, 1.56], ["Se", 0.1677, 0.8324, 1.56], ["Se", 0.6647, 0.8324, 1.56]], "relaxed_in": "r²SCAN+rVV10"}, "bulk_crystal": {"cell": {"a": 7.054, "c": 18.938}, "sites": [["Ti", "9d", 0.5, 0, 0.5], ["Ta", "3b", 0, 0, 0.5], ["Se", "6c", 0, 0, 0.2476], ["Se", "18h", 0.1657, 0.8343, 0.0843]], "relaxed_in": "r²SCAN+rVV10", "starting_structure": "a calculated one from the Alexandria database"}}, "ground_state": {"method": "r²SCAN+rVV10", "program": "dft", "energy_above_hull_meV_per_atom": 8, "magnetic_order": "none"}, "notes_on_the_results": {"notes": ["By an estimate from runs of rigid layers, the crystal would gain 2.5 meV/Å² by sliding its layers to another stacking.", "The remaining notes are on the crystal's structure and ground state.", "The crystal's relaxation began in space group C2/m with 12 atoms in the primitive cell, and ended within 0.03 Å of the higher symmetry of space group R-3m."]}, "run_times": {"this_property": ["r²SCAN+rVV10 single point, 11 runs (12 atoms): from 10 s (64 k-points, cell with vacuum) to 48 s (704 k-points) on 16 vCPUs (AMD EPYC), summing to 5.7 min.", "r²SCAN+rVV10 single point (12 atoms, 64 k-points, cell with vacuum): 18 s on 4 vCPUs (AMD EPYC).", "r²SCAN+rVV10 relaxation in a fixed cell (12 atoms, 64 k-points, cell with vacuum, 2 steps): 9 s on 16 vCPUs (AMD EPYC).", "r²SCAN+rVV10 single point with band energies (12 atoms, 64 k-points, bands at 57 k-points, cell with vacuum): 17 s on 16 vCPUs (AMD EPYC).", "Together these used 99 vCPU-minutes."]}}